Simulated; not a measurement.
{"formula": "U2S3I2", "space_group": "C2/m", "property": "magnetic ground state among collinear orders", "method": {"name": "r²SCAN+rVV10", "program": "dft", "known_error": "On compounds of Ce, Yb and the actinides in our tests, it told rightly whether a magnet has a net moment or is an antiferromagnet in 29 of 41, and gave moments to 30 of 43 that have no magnetic order. Its competing phases and elements may have used any of our builds. Put on one zero, their energies agreed within 0.13 meV per atom in nine of ten, but about one magnetic run in fifty ended in another state."}, "notes": ["The moments are spins alone, and a site's is that within a sphere whose radius is about 0.4 of its atom's shortest bond.", "A label such as S1 counts that element's sites, in the structure's order.", "The values with spin–orbit coupling rest on a further run, with no atom moved and the spins started along c. All the others leave it out. A small change in an actinide's spin doesn't show that the coupling matters little.", "A partly filled 5f shell has several states in r²SCAN, and a calculation can end in one that is up to 0.1 eV per atom above the lowest, with another gap and another ranking of the magnetic orders.", "The moments on uranium are the spins alone, without the orbital moment, which opposes the spin and is usually as large or larger. The real moments on uranium, and their order, may be quite different, or they may vanish.", "r²SCAN puts the filled 5f levels of uranium too high and the empty ones too low, so the real gap may be much wider than r²SCAN's."], "caution": "Some of these results are doubtful; see the notes after them.", "structure": {"cell": {"a": 12.021, "b": 3.941, "c": 8.917, "beta": 118.21}, "sites": [["U", "4i", 0.3492, 0, 0.7493], ["S", "2a", 0, 0, 0], ["S", "4i", 0.1277, 0, 0.4329], ["I", "4i", 0.3418, 0, 0.211]], "relaxed_in": "r²SCAN+rVV10", "starting_structure": "a calculated one from the Alexandria database"}, "values": {"magnetic_order": "ferromagnetic", "kind_of_order_is_decided_in_this_method": true, "net_moment_μB_per_formula_unit": 4.0, "magnetisation_T": 0.25, "site_moments_μB": {"U": 1.91, "S1": -0.08, "S2": -0.08, "I": -0.05}, "with_spin_orbit": {"sizes_of_spin_moments_μB": {"U": 1.79}, "net_spin_moment_μB_per_formula_unit": 3.79}, "without_it_on_the_same_k_points": {"sizes_of_spin_moments_μB": {"U": 1.91}, "net_spin_moment_μB_per_formula_unit": 4.0}, "list_of_orders": [{"order": "parallel spins", "energy_meV_per_magnetic_atom": 0}, {"order": "spins opposed in none of the U–U pairs at 3.94 Å, none at 4.22 Å, none at 5.78 Å, all at 6.30 Å and all at 6.33 Å", "energy_meV_per_magnetic_atom": 2.2}, {"order": "spins opposed in none of the U–U pairs at 3.94 Å, half at 4.22 Å, half at 5.78 Å, none at 6.30 Å and half at 6.33 Å", "energy_meV_per_magnetic_atom": 4.7}, {"order": "spins opposed in none of the U–U pairs at 3.94 Å, all at 4.22 Å, all at 5.78 Å, none at 6.30 Å and all at 6.33 Å", "energy_meV_per_magnetic_atom": 7.6}]}, "ground_state": {"method": "r²SCAN+rVV10", "program": "dft", "energy_above_hull_meV_per_atom": 69}, "notes_on_the_results": {"notes": ["By their coarse meshes of k-points, the list's energies can be several meV off.", "The crystal's relaxation began in space group P-1 with 7 atoms in the primitive cell, and ended within 0.03 Å of the higher symmetry of space group C2/m.", "The crystal's strongest bonds, judged by their lengths, formed layers before its relaxation, and now form a three-dimensional network.", "The pairs that S bridges at over 140° are U–S–U at 5.77 Å (180°).", "This is the lowest state found from 26 collinear starts. The list's distances and energies, per U, are from rougher runs with fewer k-points, on one structure close to the final one. With the two compared states relaxed and with the full k-points, the best other state lies 2.1 meV per U higher. The list leaves out further states, from +8.9 up."]}}